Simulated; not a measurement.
{"formula": "MgGaSn2", "space_group": "P4/mmm", "property": "electric field gradients and quadrupole couplings", "method": {"name": "r²SCAN", "program": "dft", "known_error": "In our tests on 74 crystals, 83 quadrupole couplings of various elements lay typically 10% from the measured ones, and within 25% four times in five, though small ones can be far off."}, "notes": ["The gradients are for atoms at rest. Vzz is the tensor's principal value of largest size. A coupling is the size of eQVzz/h, for the isotope's tabulated quadrupole moment Q (Stone, IAEA, INDC(NDS)-0833, 2021).", "Spin–orbit coupling is left out, which can move the gradients at and beside Sn. In our tests it moved some heavy elements' by next to nothing, and Bi's in Bi₂Se₃ by over half.", "The remaining notes are on the crystal's structure and ground state.", "r²SCAN puts grey tin, the reference for Sn, about 0.1 eV per atom too far below white tin, the metal (against the real difference in Mehl et al., arXiv:2010.07168). So a metal's formation energy can be about 0.1 eV too high for each Sn atom, as our fit to measured intermetallics also finds, with a wide scatter. That changes its energy above the hull only where elemental Sn is a competing phase."], "caution": "Some of these results are doubtful; see the notes after them.", "values": {"sites": {"Mg": {"Vzz_1e21_V_per_m2": -0.04, "asymmetry": 0.0, "isotope": "25Mg", "quadrupole_coupling_size_MHz": 0.194, "highest_NQR_line_MHz": 0.058}, "Ga": {"Vzz_1e21_V_per_m2": -1.12, "asymmetry": 0.0, "Vzz_axis": "along c", "isotope": "69Ga", "quadrupole_coupling_size_MHz": 4.62, "highest_NQR_line_MHz": 2.31}, "Sn": {"Vzz_1e21_V_per_m2": -6.27, "asymmetry": 0.0}}}, "structure": {"cell": {"a": 3.332, "c": 8.41}, "sites": [["Mg", "1a", 0, 0, 0], ["Ga", "1b", 0, 0, 0.5], ["Sn", "2h", 0.5, 0.5, 0.2523]], "relaxed_in": "r²SCAN", "starting_structure": "a calculated one from the Alexandria database"}, "ground_state": {"method": "r²SCAN", "program": "dft", "energy_above_hull_meV_per_atom": 182, "magnetic_order": "none"}, "notes_on_the_results": {"notes": ["By Löwdin's projections, Ga's p orbital along the axis of Vzz holds 0.57 electrons, and the two across it 0.53 each on average. These counts move charge from anions to cations, so they compare only between sites with like neighbours, and to about 0.03 electron. In our tests an imbalance of under 0.2 electron followed the gradient poorly.", "At Mg and Sn, a coarser mesh of k-points may change the gradient by up to a quarter, or by 0.04 × 10²¹ V/m² where it is small.", "The remaining notes are on the crystal's structure and ground state.", "The crystal's relaxation moved far from the starting structure."]}, "run_times": {"this_property": ["r²SCAN single point with electric field gradients (4 atoms, 10,368 k-points): 19 s on 16 vCPUs (Intel Xeon).", "r²SCAN single point with electric field gradients (4 atoms, 4,046 k-points): 39 s on 4 vCPUs (Intel Xeon).", "r²SCAN single point (4 atoms, 2,250 k-points): 29 s on 4 vCPUs (Intel Xeon).", "Together these used 9.6 vCPU-minutes."]}}